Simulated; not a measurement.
{"formula": "ZnSnAsP", "space_group": "R3m", "property": "spin–orbit splittings at the band edges", "method": {"name": "r²SCAN with spin–orbit coupling", "program": "dft", "known_error": "In our tests on 11 semiconductors with no atom heavier than tellurium, r²SCAN's split-off energies were typically 5% under the measured ones (in Carrier and Wei, arXiv:cond-mat/0403409), while its gaps are usually too narrow, and its spin splittings have had only one test against measurement (Sakano et al., arXiv:1205.3005)."}, "notes": ["The bands, and so the gap, were made self-consistent with spin–orbit coupling, with no atom moved.", "Coordinates of k are in the reciprocal axes of the conventional cell.", "The remaining notes are on the crystal's structure and ground state.", "The ground state's two gaps alone don't show whether spin–orbit coupling has inverted the bands."], "caution": "Some of these results are doubtful; see the notes after them.", "values": {"r²SCAN_gap_without_the_coupling_eV": 0.24, "r²SCAN_gap_with_the_coupling_eV": 0.21, "valence_top_at": "Γ", "conduction_bottom_at": "near k = (0.01, 0, 0)", "valence_spin_splitting_meV": 0, "valence_spin_splitting_coefficient_α_eV_Å": "under 0.05", "conduction_spin_splitting_meV": 19, "conduction_spin_splitting_coefficient_α_eV_Å": 1.2}, "structure": {"cell": {"a": 4.062, "c": 20.121}, "sites": [["Zn", "3a", 0, 0, 0], ["Sn", "3a", 0, 0, 0.4767], ["As", "3a", 0, 0, 0.8699], ["P", "3a", 0, 0, 0.3538]], "relaxed_in": "r²SCAN", "starting_structure": "a calculated one from the Alexandria database"}, "ground_state": {"method": "r²SCAN", "program": "dft", "energy_above_hull_meV_per_atom": 39, "magnetic_order": "none"}, "notes_on_the_results": {"notes": ["r²SCAN's gap with the coupling, 0.21 eV, is well under HSE06's with spin–orbit coupling, 0.55, which can make the spin splittings many times too large.", "Without the coupling, neither edge is a threefold level that lies clear of the other bands, so no split-off energy is given.", "Spins at the valence edge: the band's two branches lie within 1 meV of each other. Near Γ they have no splitting that is linear in k, or one with a coefficient under 0.05 eV Å.", "Spins at the conduction edge: the band's two branches lie 19 meV apart. The edge lies 0.008 Å⁻¹ from Γ, where time reversal makes them meet, and 4.3 meV lower than the band there. Near Γ they part by 2αk, with a linear coefficient α of 1.19 eV Å across [0 0 1] and next to nothing along it. The spins circle round the point at right angles to k, in Rashba's pattern. Their component along any one axis makes up at most 50% of their squared length, with each direction of k weighted by its splitting squared. By the same measure, Rashba's pattern makes up 100%.", "The remaining notes are on the crystal's structure and ground state.", "In r²SCAN, a gap as narrow as this crystal's is often half the real one, or less."]}, "run_times": {"this_property": ["r²SCAN+SOC single point with band energies (4 atoms, 196 k-points, with a search for the band edges over many further k-points): 10 s on 16 vCPUs (AMD EPYC)."]}}